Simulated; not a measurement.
{"formula": "TaFeNiRu", "space_group": "Pmmm", "property": "relaxed structure and formation energy", "method": {"name": "r²SCAN", "program": "dft", "known_error": "On magnetic metals in our tests, it missed measured formation enthalpies by 0.08 eV per atom and volumes by 2% on average. Its competing phases and elements may have used any of our builds. Put on one zero, their energies agreed within 0.13 meV per atom in nine of ten, but about one magnetic run in fifty ended in another state."}, "notes": ["A learned potential took the relaxation's first steps, and DFT finished it. No distortion of lower symmetry was looked for, except any that an order of spins or orbitals brings, so the crystal may be unstable against one.", "The values with spin–orbit coupling rest on a further run, with no atom moved and the spins started along c. All the others leave it out.", "The hull is built from a list of measured and predicted phases of these elements, in the same method. Most of those were relaxed by a learned potential and then loosely by DFT, which in a few left the potential's cell as it was.", "In our tests the cohesive energies of 22 transition metals missed by 0.4 eV per atom on average, and a compound carries its elements' errors in proportion.", "The states at the Fermi level are averaged over about 0.1 eV.", "Our list of phases has no other structure of this formula, so none was compared.", "r²SCAN puts the magnetic metals Cr, Fe and Co too low in energy beside many of their compounds, so one that has been made can seem unstable, most of all where that element is among its competing phases. In our tests, the formation energies of CoSb, Co₂P, Zr₂Co, HfCo₂, FeGe, FeSi and Cr₃Si lay about 0.1 to 0.2 eV per atom above measured ones, but those of Pt's alloys with Cr or Fe (CrPt₃, FePt, FePt₃ and Fe₃Pt) lay about as far below.", "r²SCAN can give a metal moments that are too large, or that the real one lacks, and can choose the wrong order."], "values": {"formation_energy_eV_per_atom": -0.21, "energy_above_hull_meV_per_atom": 81, "cohesive_energy_eV_per_atom": 6.1, "band_gap_eV": 0.0, "states_at_fermi_level_per_eV_per_atom": 0.47, "unenhanced_sommerfeld_coefficient_mJ_per_K2_per_mol_of_atoms": 1.12, "density_g_per_cm3": 12.36, "volume_Å3_per_atom": 13.31, "magnetic_order": "ferromagnetic", "kind_of_order_is_decided_in_this_method": true, "net_moment_μB_per_formula_unit": 2.64, "formation_energy_with_spin_orbit_eV_per_atom": -0.214, "band_gap_with_spin_orbit_eV": 0.0, "states_at_fermi_level_with_spin_orbit_per_eV_per_atom": 0.47, "dimensions_of_bonding": 3, "is_polar": false, "nearest_neighbours_Å": {"Fe–Ni": 2.62, "Ta–Ru": 2.62}, "neighbours": {"Ta": "4 Ru at 2.62 Å, 4 Ni at 2.66 Å and 4 Fe at 2.71 Å [cuboctahedron]", "Fe": "4 Ni at 2.62 Å, 4 Ru at 2.66 Å and 4 Ta at 2.71 Å [cuboctahedron]", "Ni": "4 Fe at 2.62 Å, 4 Ta at 2.66 Å and 4 Ru at 2.71 Å [cuboctahedron]", "Ru": "4 Ta at 2.62 Å, 4 Fe at 2.66 Å and 4 Ni at 2.71 Å [cuboctahedron]"}, "shortest_distances_of_other_pairs_Å": {"Ta–Ta": 3.62, "Fe–Fe": 3.62, "Ni–Ni": 3.62, "Ru–Ru": 3.62}, "lowest_mixture_of_other_formulas": [{"formula": "TaNi3", "space_group": "I4/mmm", "share_of_atoms": 0.304, "formation_energy_eV_per_atom": -0.341, "structure_is_from": "the Materials Project"}, {"formula": "TaFeRu2", "space_group": "Fm-3m", "share_of_atoms": 0.304, "formation_energy_eV_per_atom": -0.312, "structure_is_from": "the Materials Project"}, {"formula": "Fe8Ni", "space_group": "I4/mmm", "share_of_atoms": 0.196, "formation_energy_eV_per_atom": -0.044, "structure_is_from": "Alexandria"}, {"formula": "TaRu", "space_group": "P2/m", "share_of_atoms": 0.196, "formation_energy_eV_per_atom": -0.429, "structure_is_from": "our own calculations"}], "energy_above_that_mixture_meV_per_atom": 81}, "structure": {"cell": {"a": 3.619, "b": 3.78, "c": 3.893}, "sites": [["Ta", "1a", 0, 0, 0], ["Fe", "1g", 0, 0.5, 0.5], ["Ni", "1d", 0.5, 0, 0.5], ["Ru", "1f", 0.5, 0.5, 0]], "relaxed_in": "r²SCAN", "before_relaxation": {"source": "a calculated one from the Alexandria database", "space_group": "Pmmm", "cell": {"a": 3.724, "b": 3.789, "c": 3.815}, "sites": [["Ta", "1a", 0, 0, 0], ["Fe", "1g", 0, 0.5, 0.5], ["Ni", "1d", 0.5, 0, 0.5], ["Ru", "1f", 0.5, 0.5, 0]]}}, "notes_on_the_results": {"notes": ["The formation energy is relative to bcc Ta, ferromagnetic bcc Fe, ferromagnetic fcc Ni and hcp Ru."]}, "run_times": {"relaxation_and_ground_state": ["The learned potential PET-OMat, first guess at the structure, which DFT may not use (4 atoms): 13 s on 4 vCPUs (AMD EPYC).", "r²SCAN single point, 16 runs: from 5 s (4 atoms, 180 k-points, spin-polarised) to 16 s (8 atoms, 320 k-points, spin-polarised, light settings) on 4 vCPUs, summing to 2.9 min.", "r²SCAN single point, 4 runs (spin-polarised): from 11 s (16 atoms, 160 k-points, light settings) to 71 s (16 atoms, 936 k-points) on 16 vCPUs (AMD EPYC), summing to 1.8 min.", "r²SCAN relaxation, 6 runs (spin-polarised): from 9 s (4 atoms, 686 k-points, 7 steps) to 31 s (8 atoms, 7×7×7 k-mesh, 5 steps) on 16 vCPUs, summing to 1.9 min.", "r²SCAN single point with band energies (4 atoms, 3,744 k-points, bands at 615 k-points, spin-polarised): 15 s on 16 vCPUs (AMD EPYC).", "r²SCAN single point with density of states (4 atoms, 2,662 k-points, spin-polarised): 13 s on 16 vCPUs (AMD EPYC).", "r²SCAN+SOC single point with density of states (4 atoms, 2,662 k-points): 29 s on 16 vCPUs (AMD EPYC).", "Together these used 86 vCPU-minutes."]}}